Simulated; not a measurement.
{"formula": "Mn3Ge", "space_group": "I4/mmm", "property": "magnetic ground state among collinear orders", "method": {"name": "r²SCAN", "program": "dft", "known_error": "On metals of V to Ni other than oxides and halides in our tests, it told rightly whether a magnet has a net moment or is an antiferromagnet in 82 of 96, made strong magnets' net moments 14% too large on average, and gave moments to 13 of 22 that have no magnetic order. Its competing phases and elements may have used any of our builds. Put on one zero, their energies agreed within 0.13 meV per atom in nine of ten, but about one magnetic run in fifty ended in another state."}, "notes": ["The moments are spins alone, and a site's is that within a sphere whose radius is about 0.4 of its atom's shortest bond.", "A label such as Mn1 counts that element's sites, in the structure's order.", "Moments that are too large can reverse the polarisation's sign, as they do in iron.", "In our tests r²SCAN made most magnetic metals' net moments too large, a few by over half. A weak moment can be several times too large, and even a large one may not be real.", "r²SCAN's large moments on Mn made several metals' volumes over 5% too large in our tests."], "structure": {"cell": {"a": 3.754, "c": 7.288}, "sites": [["Mn", "2a", 0, 0, 0], ["Mn", "4d", 0, 0.5, 0.25], ["Ge", "2b", 0, 0, 0.5]], "relaxed_in": "r²SCAN", "starting_structure": "a calculated one from the Alexandria database"}, "values": {"magnetic_order": "ferrimagnetic", "kind_of_order_is_decided_in_this_method": true, "net_moment_μB_per_formula_unit": 1.17, "magnetisation_T": 0.27, "site_moments_μB": {"Mn1": -3.6, "Mn2": 2.48, "Ge": -0.08}, "spin_polarisation_at_fermi_level_percent": -57, "list_of_orders": [{"order": "the ground state's order (spins opposed in all of the Mn1–Mn2 pairs at 2.62 Å, none of the Mn2–Mn2 pairs at 2.65 Å and none at 3.64 Å)", "energy_meV_per_magnetic_atom": -228}, {"order": "spins opposed in half of the Mn1–Mn2 pairs at 2.62 Å, none of the Mn2–Mn2 pairs at 2.65 Å and all at 3.64 Å", "energy_meV_per_magnetic_atom": -155}, {"order": "spins opposed in half of the Mn1–Mn2 pairs at 2.62 Å, all of the Mn2–Mn2 pairs at 2.65 Å and none at 3.64 Å", "energy_meV_per_magnetic_atom": -104}, {"order": "parallel spins", "energy_meV_per_magnetic_atom": 0}]}, "measured": ["Measured: saturation magnetisation 0.09 T (D0_22, 298 K).", "Measured: saturation moment per atom 0.23 μB (D0_22, 298 K, composition Mn3.4Ge)."], "ground_state": {"method": "r²SCAN", "program": "dft", "energy_above_hull_meV_per_atom": 0}, "notes_on_the_results": {"notes": ["By their coarse meshes of k-points, the list's energies can be several meV off. The list's structure is the one to which the ground state's order relaxed, which favours that order. Once they have relaxed too, others can lie far closer to it.", "The polarisation is averaged over about 0.1 eV, and is negative since it favours the minority spin.", "The crystal's relaxation began in space group Fm-3m with 4 atoms in the primitive cell, and didn't keep that symmetry.", "Spins are opposed in all of the Mn1–Mn2 pairs at 2.62 Å and in none of the Mn2–Mn2 pairs at 2.65 Å.", "This is the lowest state found from 34 collinear starts. The list's distances and energies, per Mn, are from rougher runs with fewer k-points, on one structure close to the final one. With the two compared states relaxed and with the full k-points, this state lies 152 meV per Mn below parallel spins. The list leaves out further states."]}}